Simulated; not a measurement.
{"molecule": "MoCpMe2", "what": "How (cyclopentadienyl)dimethylmolybdenum ionises, takes up an electron and breaks into ions, in the gas", "formula": "C7H11Mo", "ligands": {"Cp": "cyclopentadienyl", "Me": "methyl"}, "about": "Each species is calculated as one molecule in vacuum, in its lowest form found. Molecules are chosen to fill series, and some have never been made.", "series": ["The ions of MCpMe2, in the gas", "The ions of MoCpX2, in the gas", "The ions of MoCpₙMe2, in the gas", "The ions of MoCp₃₋ₙMeₙ, in the gas", "The ions of MoCpMeₙ, in the gas", "Ions by the loss of Cp from MCpMe2, in the gas", "Ions by the loss of Cp from MoCpX2, in the gas", "Ions by the loss of Cp from MoCpMeₙ, in the gas", "Ions by the loss of Me from MCpMe2, in the gas", "Ions by the loss of X from MoCpX2, in the gas", "Ions by the loss of Me from MoCpₙMe2, in the gas", "Ions by the loss of Me from MoCp₃₋ₙMeₙ, in the gas"], "method": {"program": "PySCF 2.15.1, with density fitting. Our own code converges most of its orbitals, by direct minimisation, moves the atoms, and does some of its sums in a faster order.", "structures": "Relaxed in ωB97X-D3(BJ) and def2-TZVP (def2-SVP on C and H past 12 atoms), with core potentials beyond Kr, and with diffuse s and p functions for an anion. Differences of its forces gave the harmonic vibrations. Hirshfeld's charges and spins rest on spherical, spin-restricted Hartree–Fock atoms in their ground configurations, with fractional fillings.", "search": "A neutral's shapes, conformers and spins were searched with the learned potential OrbMol-v2, and then with DFT. Each ion was relaxed in its likely spins, first in def2-SVP, from the neutral's structure, from forms that the potential proposed and, with up to 8 atoms, from stretched and bent ones. It's the lowest form that any start reached, even if its bonds changed. Other isomers weren't searched for, and may lie lower.", "energies": "Differences of single points on those structures, with all electrons and scalar relativity (X2C), in x2c-TZVPPall with diffuse s, p and d functions (on H, x2c-TZVPall with a diffuse s). Each electronic state is the lowest found in ωB97X-D3(BJ), and the other methods start from it. Open shells are unrestricted, and so is a singlet where that was found to lower it. The main method is ωB97M-V, whose VV10 term is added after convergence, and B2GP-PLYP is a double hybrid. Each species has the spin that is lowest in ωB97M-V, unless all three other functionals put another lower. PBE0, and r²SCAN more so, tend to spread a hole or an extra electron too widely, which makes such ions too stable. An anion counts only if it holds its electron, in ωB97M-V and at its own structure, since the energy of one that doesn't depends on the basis.", "CCSD(T)": "On BHandHLYP's determinant of the same state, in x2c-QZVPPall with diffuse s to f functions (on H, x2c-TZVPPall with diffuse s and p). The empty orbitals are cut to the natural ones with fillings over about 10⁻⁴, and MP2 adds the rest. The valence is correlated, with the outer core of groups 1 to 12 and the filled d shell of groups 13 and 14. It isn't extrapolated to a complete basis.", "shared_terms": "Every method's value includes the same spin–orbit shift, from two-component X2C with Boettger's screening, in a split-valence basis, with 30% exact and 70% non-collinear Slater exchange, whose spin part is scaled where a transition metal's spin would otherwise change. In tests that scaling itself lowered a state by up to 0.14 eV (2% of an ionisation energy), and which states had it isn't recorded. The shift can also miss much of a degenerate level's lowering, which matters most in small radicals of heavy metals. Adiabatic values and thresholds are for 0 K, with the same unscaled zero-point energies. Vertical ones have none. An affinity is positive where the anion lies below the neutral.", "neutrals_whose_search_was_refined_in_PBE0-D3(BJ)_in_dft": ["Cp", "CH3"]}, "checks_against_measurements": ["On 24 measured vertical ionisation energies of transition metals' compounds (d⁰ and d¹⁰ halides and oxides, metallocenes and two carbonyls), ωB97M-V is off by a mean of 0.22 eV (2.3%), which passes the limit of 5% that was set beforehand, as do its trends. It had no case like this one, so this counts as unchecked.", "On 23 measured adiabatic ionisation energies of transition metals' compounds (small oxides, carbonyls, Cp compounds and three monofluorides), ωB97M-V is off by a mean of 0.22 eV (2.9%), which passes the limit of 5% that was set beforehand, as do its trends. It had no case like this one, so this counts as unchecked.", "On 36 measured adiabatic electron affinities of transition metals' compounds (mostly oxides and carbonyls, with only two halides), ωB97M-V is off by a mean of 0.20 eV (9.8%), which passes the limit of 12% that was set beforehand, as do its trends. It had no case like this one, so this counts as unchecked.", "On 14 measured vertical detachment energies (two thirds of them of metal halides' closed-shell anions), ωB97M-V is off by a mean of 0.13 eV (2.7%), but that is too few to judge. It gave no value for 1 more. Its mean signed error is -2.0%, and its largest is 0.22 eV. Its differences between related molecules are 17% off, and 5 of the 5 that are clearly not zero have the right sign. The other methods' mean errors are PBE0-D3(BJ) 11.1% on 14, r²SCAN-D4 15.0% on 14, B2GP-PLYP-D3(BJ) 5.4% on 14, CCSD(T) 1.2% on 14.", "On 16 measured thresholds of dissociative ionisation (of halomethanes, three hydrides and three carbonyls), ωB97M-V is off by a mean of 0.25 eV (2.1%), which passes the limit of 3% that was set beforehand, as do its trends. It had no case like this one, so this counts as unchecked.", "Vertical affinities and the other thresholds have no check of their own."], "check_of_the_search": "120 of these molecules, of up to 25 atoms, were drawn at random and calculated again from other starts, with twice the search. Of 63 main-group ones, 59 kept their ionisation energies and adiabatic affinity within 0.05 eV (about 0.5% of an ionisation energy), and in 1 a value changed by over 0.2 eV or only one search found the ion. Of 57 with a transition metal, 54 kept their ionisation energies and adiabatic affinity within 0.05 eV (about 0.5% of an ionisation energy), and in none a value changed by over 0.2 eV or only one search found the ion.", "check_in_a_second_code": "Psi4 1.11 repeated ωB97M-V's single points for 56 small molecules drawn at random, from its own first guess and with no search for the electronic state. Of 99 adiabatic ionisation energies and affinities, 88 agree within 0.02 eV (about 0.2% of an ionisation energy, or 1% of an affinity), and 9 differ by over 0.1 eV. In 8 of those Psi4's total energies are the higher, as they would be if it stopped in a higher state. The median difference is 0.3 meV. ", "doubts": ["Some of these results are doubtful; see the notes after them."], "ionisation": {"vertical_ionisation_energy": {"eV": {"ωB97M-V": 6.97, "PBE0-D3(BJ)": 6.9, "r²SCAN-D4": 6.77, "B2GP-PLYP-D3(BJ)": 6.85, "CCSD(T)": 6.98}, "agreement": "They agree on its sign, and span 0.21 eV (3% of ωB97M-V's).", "of_which_eV": {"spin–orbit": 0.0}}, "adiabatic_ionisation_energy": {"eV": {"ωB97M-V": 6.22, "PBE0-D3(BJ)": 6.15, "r²SCAN-D4": 6.05, "B2GP-PLYP-D3(BJ)": 6.13, "CCSD(T)": 6.24}, "agreement": "They agree on its sign, and span 0.19 eV (3% of ωB97M-V's).", "of_which_eV": {"zero-point": -0.01, "spin–orbit": 0.0}}, "the_ion's_relaxation_from_the_neutral's_structure_in_ωB97M-V_eV": -0.74, "the_orbital_that_is_emptied_in_ωB97M-V": {"percent_on": {"Mo 4d": 69, "C 2p": 20, "H 1s": 5}, "rms_radius_Å": 1.6, "without_that_electron_it_is_a": "triplet"}}, "attachment": {"vertical_electron_affinity": {"eV": {"ωB97M-V": 0.77, "PBE0-D3(BJ)": 0.56, "r²SCAN-D4": 0.57, "B2GP-PLYP-D3(BJ)": 0.75, "CCSD(T)": 0.8}, "agreement": "They agree on its sign, and span 0.24 eV (31% of ωB97M-V's).", "of_which_eV": {"spin–orbit": 0.02}}, "adiabatic_electron_affinity": {"eV": {"ωB97M-V": 0.87, "PBE0-D3(BJ)": 0.66, "r²SCAN-D4": 0.68, "B2GP-PLYP-D3(BJ)": 0.85, "CCSD(T)": 0.92}, "agreement": "They agree on its sign, and span 0.26 eV (30% of ωB97M-V's).", "of_which_eV": {"zero-point": 0.07, "spin–orbit": 0.01}}, "anion's_vertical_detachment_energy": {"eV": {"ωB97M-V": 0.9, "PBE0-D3(BJ)": 0.71, "r²SCAN-D4": 0.72, "B2GP-PLYP-D3(BJ)": 0.89, "CCSD(T)": 0.93}, "agreement": "They agree on its sign, and span 0.22 eV (24% of ωB97M-V's).", "of_which_eV": {"spin–orbit": 0.01}}, "the_ion's_relaxation_from_the_neutral's_structure_in_ωB97M-V_eV": -0.05, "the_extra_electron's_orbital_in_the_relaxed_anion_in_ωB97M-V": {"percent_on": {"Mo 4d": 75, "Mo 5s": 13, "C 2p": 10}, "rms_radius_Å": 1.6, "without_that_electron_it_is_a": "quartet"}}, "breaking": {"a_threshold_is": "The least energy that an electron has to bring, for two parts at rest in their lowest forms. An ion can appear later than that, since no barrier or rate of breaking is calculated, and attachment happens only at the molecule's resonances, which aren't calculated either. A negative threshold means that the step gives out energy. To break a bond into neutrals or an ion pair, an electron usually has to excite the molecule first, which can take several eV more than the energy given. Only the breaks that are listed were calculated, and another, such as one within a ligand or the loss of H2 or HX, may need less.", "breaks": [{"parts": [{"species": "MoMe2", "name": "dimethylmolybdenum", "spins": {"MoMe2": "quintet", "MoMe2⁺": "quartet", "MoMe2⁻": "sextet"}, "in_ωB97M-V_eV": {"adiabatic ionisation energy": 7.31, "adiabatic electron affinity": 0.53}}, {"species": "Cp", "name": "cyclopentadienyl radical", "spins": {"Cp": "doublet", "Cp⁺": "triplet", "Cp⁻": "singlet"}, "in_ωB97M-V_eV": {"adiabatic ionisation energy": 8.32, "adiabatic electron affinity": 1.78}}], "thresholds": [{"bond dissociation energy at 0 K": "MoCpMe2 → MoMe2 + Cp", "eV": {"ωB97M-V": 3.34, "PBE0-D3(BJ)": 3.18, "r²SCAN-D4": 3.01, "B2GP-PLYP-D3(BJ)": 3.45, "CCSD(T)": 3.47}, "agreement": "They agree on its sign, and span 0.46 eV (14% of ωB97M-V's).", "of_which_eV": {"zero-point": -0.21, "spin–orbit": 0.0}}, {"dissociative ionisation": "e⁻ + MoCpMe2 → MoMe2⁺ + Cp + 2 e⁻", "eV": {"ωB97M-V": 10.65, "PBE0-D3(BJ)": 10.59, "r²SCAN-D4": 10.55, "B2GP-PLYP-D3(BJ)": 10.83, "CCSD(T)": 10.96}, "agreement": "They agree on its sign, and span 0.41 eV (4% of ωB97M-V's).", "of_which_eV": {"zero-point": -0.21, "spin–orbit": -0.01}, "dissociation_energy_of_MoCpMe2⁺_into_these_in_ωB97M-V_eV": 4.42}, {"dissociative ionisation": "e⁻ + MoCpMe2 → MoMe2 + Cp⁺ + 2 e⁻", "eV": {"ωB97M-V": 11.66, "PBE0-D3(BJ)": 11.43, "r²SCAN-D4": 11.21, "B2GP-PLYP-D3(BJ)": 11.64, "CCSD(T)": 11.86}, "agreement": "They agree on its sign, and span 0.65 eV (6% of ωB97M-V's).", "of_which_eV": {"zero-point": -0.13, "spin–orbit": 0.0}, "dissociation_energy_of_MoCpMe2⁺_into_these_in_ωB97M-V_eV": 5.43}, {"dissociative attachment": "e⁻ + MoCpMe2 → MoMe2⁻ + Cp", "eV": {"ωB97M-V": 2.81, "PBE0-D3(BJ)": 2.72, "r²SCAN-D4": 2.65, "B2GP-PLYP-D3(BJ)": 2.98, "CCSD(T)": 2.82}, "agreement": "They agree on its sign, and span 0.33 eV (12% of ωB97M-V's).", "of_which_eV": {"zero-point": -0.3, "spin–orbit": 0.0}, "dissociation_energy_of_MoCpMe2⁻_into_these_in_ωB97M-V_eV": 3.68}, {"dissociative attachment": "e⁻ + MoCpMe2 → MoMe2 + Cp⁻", "eV": {"ωB97M-V": 1.56, "PBE0-D3(BJ)": 1.45, "r²SCAN-D4": 1.33, "B2GP-PLYP-D3(BJ)": 1.62, "CCSD(T)": 1.66}, "agreement": "They agree on its sign, and span 0.33 eV (21% of ωB97M-V's).", "of_which_eV": {"zero-point": -0.21, "spin–orbit": 0.0}, "dissociation_energy_of_MoCpMe2⁻_into_these_in_ωB97M-V_eV": 2.43}, {"ion pair": "e⁻ + MoCpMe2 → MoMe2⁺ + Cp⁻ + e⁻", "eV": {"ωB97M-V": 8.86, "PBE0-D3(BJ)": 8.85, "r²SCAN-D4": 8.86, "B2GP-PLYP-D3(BJ)": 9.0, "CCSD(T)": 9.15}, "agreement": "They agree on its sign, and span 0.30 eV (3% of ωB97M-V's).", "of_which_eV": {"zero-point": -0.21, "spin–orbit": -0.01}}]}, {"parts": [{"species": "MoCpMe", "name": "(cyclopentadienyl)(methyl)molybdenum", "spins": {"MoCpMe": "triplet", "MoCpMe⁺": "quartet", "MoCpMe⁻": "doublet"}, "in_ωB97M-V_eV": {"adiabatic ionisation energy": 6.16}}, {"species": "CH3", "name": "methyl radical", "spins": {"CH3": "doublet", "CH3⁺": "singlet", "CH3⁻": "singlet"}, "in_ωB97M-V_eV": {"adiabatic ionisation energy": 9.74, "adiabatic electron affinity": 0.05}}], "thresholds": [{"bond dissociation energy at 0 K": "MoCpMe2 → MoCpMe + CH3", "eV": {"ωB97M-V": 2.36, "PBE0-D3(BJ)": 2.33, "r²SCAN-D4": 2.24, "B2GP-PLYP-D3(BJ)": 2.24, "CCSD(T)": 2.29}, "agreement": "They agree on its sign, and span 0.12 eV (5% of ωB97M-V's).", "of_which_eV": {"zero-point": -0.21, "spin–orbit": 0.0}}, {"dissociative ionisation": "e⁻ + MoCpMe2 → MoCpMe⁺ + CH3 + 2 e⁻", "eV": {"ωB97M-V": 8.52, "PBE0-D3(BJ)": 8.39, "r²SCAN-D4": 8.3, "B2GP-PLYP-D3(BJ)": 8.42, "CCSD(T)": 8.54}, "agreement": "They agree on its sign, and span 0.24 eV (3% of ωB97M-V's).", "of_which_eV": {"zero-point": -0.17, "spin–orbit": 0.0}, "dissociation_energy_of_MoCpMe2⁺_into_these_in_ωB97M-V_eV": 2.3}, {"dissociative ionisation": "e⁻ + MoCpMe2 → MoCpMe + CH3⁺ + 2 e⁻", "eV": {"ωB97M-V": 12.1, "PBE0-D3(BJ)": 12.32, "r²SCAN-D4": 12.39, "B2GP-PLYP-D3(BJ)": 12.01, "CCSD(T)": 12.1}, "agreement": "They agree on its sign, and span 0.38 eV (3% of ωB97M-V's).", "of_which_eV": {"zero-point": -0.17, "spin–orbit": 0.0}, "dissociation_energy_of_MoCpMe2⁺_into_these_in_ωB97M-V_eV": 5.87}, {"dissociative attachment": "e⁻ + MoCpMe2 → MoCpMe⁻ + CH3", "eV": {"ωB97M-V": 1.84, "PBE0-D3(BJ)": 1.96, "r²SCAN-D4": 1.82, "B2GP-PLYP-D3(BJ)": 1.59, "CCSD(T)": 1.62}, "agreement": "They agree on its sign, and span 0.37 eV (20% of ωB97M-V's).", "of_which_eV": {"zero-point": -0.13, "spin–orbit": 0.0}, "dissociation_energy_of_MoCpMe2⁻_into_these_in_ωB97M-V_eV": 2.71}, {"dissociative attachment": "e⁻ + MoCpMe2 → MoCpMe + CH3⁻", "eV": {"ωB97M-V": 2.31, "PBE0-D3(BJ)": 2.4, "r²SCAN-D4": 2.37, "B2GP-PLYP-D3(BJ)": 2.28, "CCSD(T)": 2.24}, "agreement": "They agree on its sign, and span 0.16 eV (7% of ωB97M-V's).", "of_which_eV": {"zero-point": -0.24, "spin–orbit": 0.0}, "dissociation_energy_of_MoCpMe2⁻_into_these_in_ωB97M-V_eV": 3.18}, {"ion pair": "e⁻ + MoCpMe2 → MoCpMe⁺ + CH3⁻ + e⁻", "eV": {"ωB97M-V": 8.47, "PBE0-D3(BJ)": 8.46, "r²SCAN-D4": 8.43, "B2GP-PLYP-D3(BJ)": 8.47, "CCSD(T)": 8.49}, "agreement": "They agree on its sign, and span 0.06 eV (1% of ωB97M-V's).", "of_which_eV": {"zero-point": -0.2, "spin–orbit": 0.0}}]}], "notes": ["In ωB97M-V the lowest dissociative ionisation here is e⁻ + MoCpMe2 → MoCpMe⁺ + CH3 + 2 e⁻, at 8.52 eV. It's the lowest in the other methods too.", "In ωB97M-V the lowest dissociative attachment here is e⁻ + MoCpMe2 → MoMe2 + Cp⁻, at 1.56 eV. Another is lower in B2GP-PLYP-D3(BJ) and CCSD(T)."]}, "structures": [{"species": "MoCpMe2", "spin": "quartet", "⟨S²⟩_in_ωB97M-V": 3.77, "spins_relaxed": ["doublet", "quartet"], "electronic_energies_of_other_low_spins_over_this_one_eV": {"doublet": {"ωB97M-V": 0.04, "PBE0-D3(BJ)": 0.23, "r²SCAN-D4": 0.17, "B2GP-PLYP-D3(BJ)": 0.16}}, "starts_relaxed": {"by the learned potential": 50, "by DFT": 2}, "in_ωB97X-D3(BJ)": {"parts": [{"part": "Mo", "count": 1, "Hirshfeld_charge_e": 0.56, "Hirshfeld_spin": 2.58}, {"part": "Cp", "count": 1, "distances_Å": {"Mo–C": [2.347, 2.35, 2.387, 2.39, 2.394]}, "Hirshfeld_charge_e": -0.05, "Hirshfeld_spin": 0.22}, {"part": "Me", "count": 2, "distances_Å": {"Mo–C": 2.151}, "Hirshfeld_charge_e": -0.25, "Hirshfeld_spin": 0.1}], "angles_degrees": {"C–Mo–C": [92], "C–Mo–Cp": [134, 135]}, "zero_point_energy_eV": 4.219, "atoms_Å": "Mo 0.000 0.000 0.000; C 1.115 2.082 -0.366; C 0.224 1.891 -1.441; C -1.108 1.860 -0.906; C -1.039 2.100 0.492; C 0.337 2.170 0.838; H 2.202 2.126 -0.427; H 0.494 1.759 -2.488; H -2.022 1.732 -1.489; H -1.882 2.148 1.181; H 0.737 2.324 1.841; C -1.125 -1.421 1.158; H -1.558 -2.197 0.498; H -1.950 -0.990 1.754; H -0.454 -1.958 1.856; C 1.270 -1.547 -0.787; H 1.780 -2.079 0.039; H 0.664 -2.313 -1.309; H 2.046 -1.197 -1.490"}}, {"species": "MoCpMe2⁺", "spin": "triplet", "⟨S²⟩_in_ωB97M-V": 2.02, "spins_relaxed": ["singlet", "triplet", "quintet"], "electronic_energies_of_other_low_spins_over_this_one_eV": {"singlet": {"ωB97M-V": 0.08, "PBE0-D3(BJ)": 0.27, "r²SCAN-D4": 0.31, "B2GP-PLYP-D3(BJ)": 0.01}}, "starts_relaxed": {"by the learned potential": 48, "by DFT": 5}, "in_ωB97X-D3(BJ)": {"parts": [{"part": "Mo", "count": 1, "Hirshfeld_charge_e": 0.77, "Hirshfeld_spin": 1.79}, {"part": "Cp", "count": 1, "distances_Å": {"Mo–C": [2.28, 2.28, 2.294, 2.295, 2.366]}, "Hirshfeld_charge_e": 0.33, "Hirshfeld_spin": 0.13}, {"part": "Me", "count": 1, "distances_Å": {"Mo–C": 2.074}, "Hirshfeld_charge_e": -0.08, "Hirshfeld_spin": 0.04}, {"part": "Me", "count": 1, "distances_Å": {"Mo–C": 2.061}, "Hirshfeld_charge_e": -0.02, "Hirshfeld_spin": 0.04}], "angles_degrees": {"C–Mo–C": [119], "C–Mo–Cp": [114, 128]}, "zero_point_energy_eV": 4.213, "atoms_Å": "Mo 0.000 0.000 0.000; C -0.244 2.085 0.890; C 1.072 2.003 0.320; C 0.945 1.877 -1.087; C -0.439 1.778 -1.383; C -1.178 1.946 -0.163; H -0.475 2.206 1.949; H 2.010 2.062 0.877; H 1.763 1.803 -1.803; H -0.874 1.634 -2.374; H -2.265 1.939 -0.069; C -1.249 -1.077 1.258; H -1.759 -1.819 0.607; H -2.011 -0.569 1.865; H -0.572 -1.634 1.942; C 1.404 -1.022 -1.111; H 2.467 -0.881 -0.858; H 1.070 -2.010 -0.697; H 1.285 -1.045 -2.205"}}, {"species": "MoCpMe2⁻", "spin": "triplet", "⟨S²⟩_in_ωB97M-V": 2.01, "spins_relaxed": ["singlet", "triplet", "quintet"], "electronic_energies_of_other_low_spins_over_this_one_eV": {"quintet": {"ωB97M-V": 0.14, "PBE0-D3(BJ)": 0.0, "r²SCAN-D4": -0.01, "B2GP-PLYP-D3(BJ)": 0.19}, "singlet": {"ωB97M-V": 0.2, "PBE0-D3(BJ)": 0.18, "r²SCAN-D4": 0.18, "B2GP-PLYP-D3(BJ)": 0.18, "note": "This is a mixture of spins (⟨S²⟩ is 0.48 in ωB97M-V), so the pure singlet's gap may differ much."}}, "starts_relaxed": {"by the learned potential": 66, "by DFT": 6}, "in_ωB97X-D3(BJ)": {"parts": [{"part": "Mo", "count": 1, "Hirshfeld_charge_e": 0.31, "Hirshfeld_spin": 1.65}, {"part": "Cp", "count": 1, "distances_Å": {"Mo–C": [2.325, 2.327, 2.328, 2.401, 2.402]}, "Hirshfeld_charge_e": -0.51, "Hirshfeld_spin": 0.21}, {"part": "Me", "count": 1, "distances_Å": {"Mo–C": 2.201}, "Hirshfeld_charge_e": -0.4, "Hirshfeld_spin": 0.07}, {"part": "Me", "count": 1, "distances_Å": {"Mo–C": 2.216}, "Hirshfeld_charge_e": -0.41, "Hirshfeld_spin": 0.07}], "angles_degrees": {"C–Mo–C": [90], "C–Mo–Cp": [134, 136]}, "zero_point_energy_eV": 4.153, "atoms_Å": "Mo 0.000 0.000 0.000; C 1.134 2.087 -0.354; C 0.246 1.906 -1.439; C -1.091 1.834 -0.927; C -1.012 2.035 0.490; C 0.369 2.132 0.858; H 2.223 2.123 -0.417; H 0.532 1.780 -2.485; H -2.000 1.768 -1.525; H -1.858 2.046 1.180; H 0.764 2.332 1.854; C -1.135 -1.476 1.174; H -1.556 -2.241 0.488; H -1.970 -1.091 1.793; H -0.439 -2.013 1.852; C 1.297 -1.611 -0.796; H 1.787 -2.139 0.050; H 0.669 -2.366 -1.314; H 2.096 -1.308 -1.502"}}], "notes_on_the_results": {"doubts": ["The doublet of MoCpMe2 lies too close to its quartet to be sure of its spin.", "The singlet of MoCpMe2⁺ lies too close to its triplet to be sure of its spin.", "The quintet of MoCpMe2⁻ lies too close to its triplet to be sure of its spin.", "The methods disagree on the spin of MoMe2⁻: the quartet is lower in ωB97M-V, by up to 0.02 eV. The relaxed MoMe2⁻ is taken as the sextet in every method."]}, "run_times": ["search over shapes, conformers and spins, with the learned potential OrbMol-v2, 3 runs (9 to 19 atoms): 23 to 104 s each on 4 vCPUs (AMD EPYC).", "ωB97X-D3(BJ) relaxations of a neutral species, with its vibrations, and its single points in four functionals and with spin–orbit coupling, and its ions at that structure, its Hartree–Fock orbitals and its dipole in small fields, in PySCF, 2 runs (15 to 19 atoms): 2,011 to 2,876 s each on 8 vCPUs (AMD EPYC, Intel Xeon).", "CCSD(T) in a quadruple-zeta basis, in PySCF, 6 runs (19 atoms): 5,475 to 12,957 s each on 32 vCPUs (AMD EPYC, Intel Xeon).", "search over the ions' shapes, conformers and spins, with the learned potential OrbMol-v2, 5 runs (4 to 19 atoms): 24 to 234 s each on 4 vCPUs (AMD EPYC).", "ωB97X-D3(BJ) relaxations of a cation, with its vibrations, and its single points in four functionals and with spin–orbit coupling, in PySCF, 2 runs (15 to 19 atoms): 1,151 to 2,122 s each on 8 vCPUs (AMD EPYC).", "ωB97X-D3(BJ) relaxations of an anion, with its vibrations, and its single points in four functionals and with spin–orbit coupling, in PySCF, 2 runs (15 to 19 atoms): 2,039 to 3,478 s each on 8 vCPUs (AMD EPYC).", "ωB97X-D3(BJ) relaxations of a neutral species, with its vibrations, and its single points in four functionals and with spin–orbit coupling, and its ions at that structure, its Hartree–Fock orbitals and its dipole in small fields, in PySCF, 3 runs (4 to 10 atoms): 35 to 789 s each on 4 vCPUs (AMD EPYC).", "CCSD(T) in a quadruple-zeta basis, in PySCF, 9 runs (9 to 10 atoms): 145 to 581 s each on 8 vCPUs (AMD EPYC, Intel Xeon).", "ωB97X-D3(BJ) relaxations of a cation, with its vibrations, and its single points in four functionals and with spin–orbit coupling, in PySCF, 3 runs (4 to 10 atoms): 17 to 537 s each on 4 vCPUs (AMD EPYC, Intel Xeon).", "ωB97X-D3(BJ) relaxations of an anion, with its vibrations, and its single points in four functionals and with spin–orbit coupling, in PySCF, 3 runs (4 to 10 atoms): 29 to 821 s each on 4 vCPUs (AMD EPYC, Intel Xeon).", "CCSD(T) in a quadruple-zeta basis, in PySCF, 6 runs (15 atoms): 3,015 to 9,185 s each on 16 vCPUs (AMD EPYC).", "CCSD(T) in a quadruple-zeta basis, in PySCF, 3 runs (4 atoms): 9 to 14 s each on 4 vCPUs (AMD EPYC)."]}